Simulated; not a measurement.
{"formula": "RbPF6", "space_group": "R-3m", "property": "spin–orbit splittings at the band edges", "method": {"name": "r²SCAN with spin–orbit coupling", "program": "dft", "known_error": "In our tests on 11 semiconductors with no atom heavier than tellurium, r²SCAN's split-off energies were typically 5% under the measured ones (in Carrier and Wei, arXiv:cond-mat/0403409), while its gaps are usually too narrow, and its spin splittings have had only one test against measurement (Sakano et al., arXiv:1205.3005)."}, "notes": ["The bands, and so the gap, were made self-consistent with spin–orbit coupling, with no atom moved.", "The crystal has an inversion, which with time reversal keeps every level twofold, so no band's spins are split.", "Coordinates of k are in the reciprocal axes of the conventional cell.", "The remaining notes are on the crystal's structure and ground state.", "The gap of a halide in r²SCAN is typically 25 to 35% too narrow, by our tests."], "caution": "The crystal's structure or ground state is in some doubt; see the notes after the results.", "values": {"r²SCAN_gap_without_the_coupling_eV": 8.52, "r²SCAN_gap_with_the_coupling_eV": 8.51, "valence_top_at": "zone-boundary point k = (0, 0, 1.5)", "conduction_bottom_at": "Γ", "valence_spin_splitting_meV": 0, "valence_spin_splitting_coefficient_α_eV_Å": 0, "conduction_spin_splitting_meV": 0, "conduction_spin_splitting_coefficient_α_eV_Å": 0}, "structure": {"cell": {"a": 5.33, "c": 14.421}, "sites": [["Rb", "3a", 0, 0, 0], ["P", "3b", 0, 0, 0.5], ["F", "18h", 0.1431, 0.8569, 0.4353]], "relaxed_in": "r²SCAN", "starting_structure": "a calculated one from the Alexandria database"}, "ground_state": {"method": "r²SCAN", "program": "dft", "energy_above_hull_meV_per_atom": 6, "magnetic_order": "none"}, "notes_on_the_results": {"notes": ["Without the coupling, the valence edge at the zone-boundary point k = (0, 0, 1.5) has three levels within 144 meV. With it, the second pair of levels there lies 23 meV lower than the first, and the third 159 meV lower. The closest fit to one threefold level has a split-off energy of 38 meV. That doesn't count as a value, since unrelated levels can fit so small an energy by chance.", "Without the coupling, the conduction edge isn't a threefold level that lies clear of the other bands, so it gets no split-off energy.", "The remaining notes are on the crystal's structure and ground state.", "The crystal lies 6 meV per atom above another structure of this formula, one built by analogy with a form of KPF₆, in space group R-3."]}, "run_times": {"this_property": ["r²SCAN+SOC single point with band energies (8 atoms, 108 k-points, with a search for the band edges over many further k-points): 10 s on 16 vCPUs (Intel Xeon)."]}}